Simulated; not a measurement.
{"property": "adsorption energy beyond DFT", "adsorbate": "SiH2Cl2", "adsorbate_name": "dichlorosilane", "adsorbate_formula": "H2Cl2Si", "surface": "bare W(110)", "series": ["Adsorption of the chlorosilanes on bare W(110), changing the number of Cl", "Adsorption of the disubstituted silanes, SiH2X2, on bare W(110), changing the group X", "Adsorption of SiH2Cl2 on the close-packed faces of bare metals, changing the metal", "Adsorption of SiH2Cl2 on the metals, nitrides and oxides that meet in selective deposition, changing the surface"], "definition": "The energy of the slab with one adsorbate, less those of the relaxed clean slab and the free adsorbate, so that a negative one means binding. It has no zero-point, thermal or spin–orbit term.", "slab": "The slab was cut from the bulk crystal, with 4 atomic layers. The lowest 2 are held at the bulk's places. Its cell has 64 W, and one adsorbate on one side, which is 0.88 per nm².", "structures": "A value beyond DFT is from single points on r²SCAN+rVV10's lattice and structures, and not at its own minimum. The structure with the adsorbate is the lowest found in which it stays whole, from poses that learned potentials proposed. Its Si is bonded to 4 W of the surface; 2 of its H are each bonded to 1 W of the surface; 1 of its Cl is bonded to 1 W of the surface.", "methods": {"RPA": "Exact exchange and the RPA's correlation on PBEsol's orbitals, with PAW, cutoffs of 570 eV for the orbitals and 200 eV for the response, and the DFT code's own corrections for that cutoff and for the mesh. It takes the whole slab, without spin, in a cell 24 Å high, with a shifted 2×2 mesh, and the free adsorbate in a box. The slab has Fermi–Dirac smearing of 0.1 eV.", "the functionals": "Plane-wave PAW DFT, with a dipole correction and Gaussian smearing of 0.2 eV, extrapolated to none. r²SCAN+rVV10 relaxed the slabs at a cutoff of 570 eV with a Γ-centred 3×3 mesh. rev-vdW-DF2 and vdW-DF2 each relaxed the lowest structure and its references again, with no search of its own (so a looser form may be lower in it) and with the slab scaled to its own lattice, at 510 eV (570 for vdW-DF2). The free adsorbate is in a box, at Γ with 0.01 eV of smearing. The DFT code's cutoffs are the middle of a smooth edge, and its single points have its search for lower electronic states. The slab's runs have no spin."}, "known_errors": {"beyond DFT": "This sort of face and adsorbate is unchecked against measurements. Against 16 measured energies of NH₃ and small organic molecules on Cu, Ag, Au and Pt, RPA erred by 0.12 eV (18%) on average, and missed our marks for changes between like cases; r²SCAN+rVV10 erred by 0.22 eV (31%) in the same cases. In tests of convergence alone, a finer mesh or a higher response cutoff moved the RPA by 0.01 eV (1%) on average.", "the functionals": "Against 16 measured energies of NH₃ and small organic molecules on Cu, Ag, Au and Pt, r²SCAN+rVV10 failed our check. It missed them by 0.22 eV on average (31% of their mean), always binding too strongly, and changes between like cases by 0.22 eV (42%). The other methods' errors in the energies were 11% in rev-vdW-DF2, 34% in vdW-DF2 and 55% in RPBE (4 cases). None of those adsorbates had Cl or Si. Against the RPA on its own structures, on Cu, Ru, Mo and TiN, r²SCAN+rVV10 bound molecules more strongly by 0.42 eV on average (44%, in 38 cases), and atoms and radicals by 0.45 eV (12%, in 17). rev-vdW-DF2 did so by 21% and 13%. In 70 random cases, two searches that were at least as thorough as this one differed by over 0.05 eV in five (by up to 1.2 eV, or about 50%), and in a sixth only one of them found a minimum with the molecule whole. So a lower structure is missed in a few per cent or more. In 25 cases, 1.3 to 2 times the area moved the energy by 0.02 eV on average (1%), and 0.19 at most. On ten metallic faces two more held layers moved CO's and O's energies by 0.06 eV on average (2%), and by 0.13 at most."}, "notes": ["In r²SCAN+rVV10 the search also met a lower product of a reaction, so the whole adsorbate is at best metastable."], "doubts": ["Some of these results are doubtful; see the notes after them."], "adsorption_energy_eV": {"RPA": -2.53, "r²SCAN+rVV10": -3.13, "rev-vdW-DF2": -2.74, "vdW-DF2": -1.51}, "agreement": "All the methods agree on the sign.", "structure": {"about": "In Å, from the slab's nearest atom, with z along the outward normal.", "cell_ang": [[10.951, 0.0, 0.0], [-3.65, 10.325, 0.0], [0.0, 0.0, 28.0]], "adsorbate": ["Si 1.03 1.24 1.91", "H 0.11 -0.21 1.80", "H 2.09 2.59 1.80", "Cl 2.76 0.02 2.64", "Cl 0.19 1.84 3.69"], "nearest_atoms_of_the_slab": ["W 0.00 0.00 0.00", "W 1.86 2.62 0.00", "W 2.81 -0.02 0.03", "W -0.91 2.61 -0.02", "W 4.61 2.60 -0.06", "W 0.94 -2.59 -0.06", "W -2.73 0.03 -0.04", "W 0.92 5.19 -0.04", "W 3.67 5.18 -0.06", "W -1.80 -2.57 -0.06", "W 3.68 -2.58 -0.05", "W 5.52 0.02 -0.05"]}, "notes_on_the_results": {"doubts": ["The RPA's value includes a correction of +0.22 eV for its mesh, which may be too coarse."]}, "run_times": ["the RPA on PBEsol's orbitals, in the DFT code, 2 runs (64 to 69 atoms): 236 to 253 s each on one H200.", "the RPA on PBEsol's orbitals, for the free adsorbate, in the DFT code (5 atoms): 23 s on one H200."]}